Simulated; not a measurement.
{"material": "P6/mmm LaGa₂(0001) on P6/mmm SrPd₅(10-10)", "family": "joints between two conductors", "design": {"substrate": "SrPd5", "film": "LaGa2", "fit": 1}, "method": "One abrupt interface between two stoichiometric slabs in vacuum, at 0 K, with the film strained to the substrate. Indices are on the axes of each space group's standard setting. Each crystal was relaxed beforehand in r²SCAN+rVV10 in VASP. The learned potential PET-MAD ranked its faces and endings, and with D3 chose the arrangement, and but for magnetic metals and some other magnets set the film's thinning and inner displacements and each slab's far face, which DFT holds as they are. r²SCAN+rVV10 in our DFT code (PAW, 480 eV, dipole correction) relaxed up to 6 Å on each side of the interface, and the same atoms of each slab alone, for up to three pairs of endings. The values are those of the pair with the highest work of separation less the cost of its two cuts, which is the potential's less what the bare slabs gain in DFT.", "check_against_measurements": {"summary": "The works were compared with published values for 30 pairs. The 6 pairs of solid elements, whose values rest on estimated surface energies, were 0.27 J/m² off (root mean square), but the 24 of a metal on a carbide, nitride or boride, mostly measured as liquid drops and then raised by 28% (the median by which the solid metals' calculated surface energies exceed their liquids' measured surface tensions), were 1.3 J/m² too high on average, and their differences hardly beat predicting none (1.15 against 1.26 J/m²). The work functions of 41 faces, nearly all of elements, were 0.31 eV off, and 0.11 eV too low on average. Works between other compounds, and the distance, are unchecked. About a fifth of the library was added after this comparison: most of its magnets, ordered alloys and semimetals, every crystal of over 24 atoms, and those with Pr, Nd or a noble gas.", "properties": {"work of separation": {"bar": "missed, with an error in a change of 1.18 J/m², against a bar of 0.45 and 1.44 for predicting no change", "least_change_taken_as_resolved": "1.45 J/m²"}, "contact potential": {"bar": "missed, with an error in a change of 0.41 eV, against a bar of 0.30 and 0.82 for predicting no change", "least_change_taken_as_resolved": "0.45 eV"}}}, "warnings": ["Nothing tests how far the two crystals would react in time, or whether this interface could be grown. Other faces, endings or oxygen contents can give very different values."], "caution": "Some of these results are doubtful; see the notes after them.", "substrate": {"formula": "SrPd5", "space_group": "P6/mmm", "lattice_lengths_A": [5.387, 5.387, 4.39], "face": "(10-10)", "cells_in_the_ending": 1, "outer_planes_before_relaxing": "Pd, Pd₂ at 0.8 Å, Pd at 1.6 Å", "on_the_relaxed_bare_face": "each element's outermost atom lies at a depth of 0.0 Å for Pd and 2.9 Å for Sr", "bare_work_function_eV": 5.33}, "film": {"formula": "LaGa2", "space_group": "P6/mmm", "lattice_lengths_A": [4.283, 4.283, 4.457], "face": "(0001)", "cells_in_the_ending": 1, "outer_planes_before_relaxing": "La, Ga₂ at 2.2 Å", "on_the_relaxed_bare_face": "each element's outermost atom lies at a depth of 0.0 Å for La and 2.0 Å for Ga", "note": "The lattice lengths are the unstrained crystal's, and the bare levels the strained film's.", "bare_work_function_eV": 3.43}, "fit": "6 cells of LaGa₂(0001) on 4 of SrPd₅(10-10), with [11-20] along [0001], in 94.6 Å² and 126 atoms; the film is strained by +2.5% and −3.2% in the plane and +0.7% along its normal", "values": {"work_of_separation_J_per_m2": 3.84, "shortest_distance_across_A": 2.63, "contact_potential_eV": -1.9}, "standard_errors": {}, "definitions": {"work_of_separation_J_per_m2": "The energy to part the interface into two relaxed slabs, with the film still strained.", "shortest_distance_across_A": "The shortest distance between an atom of the substrate and one of the film.", "contact_potential_eV": "The film's work function less the substrate's, on the bare faces that join."}, "search": ["the learned potential PET-MAD, with D3's dispersion, relaxed 32 placings of 4 pairs of endings, and has a work of separation of 4.04 J/m² for this one", "SrPd₅ ends, before relaxing and in one cell of its face, in Pd, Pd₂ at 0.8 Å, Pd at 1.6 Å", "LaGa₂ ends, before relaxing and in one cell of its face, in La, Ga₂ at 2.2 Å"], "other_endings": ["in the same DFT with LaGa₂ ending in Ga₂, La at 2.2 Å, which ranks 0.23 J/m² behind: contact potential −0.95 eV and work of separation 3.63 J/m², with a bare work function of 4.38 eV for LaGa₂ and Ga–Pd nearest across (its joined cell's furthest atom, of Ga, moved 2.78 Å; less sure, for a rearranged joined cell)"], "bonding": "shortest distance across 2.63 Å (Ga–Pd, the film's atom first); contacts within 1.17 times their covalent radii and 0.7 Å of both atoms' shortest: Ga–Pd 1.1 per nm² at 2.63 Å, La–Pd 31.7 per nm² at 2.69–3.51 Å", "structure": {"cell_A": [[4.39, 0.0, 0.0], [0.0, 21.549, 0.0], [0.0, 0.0, 38.4]], "symbols": "Sr Pd Pd Pd Pd Pd Sr Pd Pd Pd Pd Pd Sr Pd Pd Pd Pd Pd Sr Pd Pd Pd Pd Pd Sr Pd Pd Pd Pd Pd Sr Pd Pd Pd Pd Pd Sr Pd Pd Pd Pd Pd Sr Pd Pd Pd Pd Pd Sr Pd Pd Pd Pd Pd Sr Pd Pd Pd Pd Pd Sr Pd Pd Pd Pd Pd Sr Pd Pd Pd Pd Pd Ga Ga La Ga Ga La Ga Ga La Ga Ga La Ga Ga La Ga Ga La Ga Ga La Ga Ga La Ga Ga La Ga Ga La Ga Ga La Ga Ga La Ga Ga La Ga Ga La Ga Ga La Ga Ga La Ga Ga La Ga Ga La", "substrate_atoms": 72, "positions_from_the_learned_potential_A": [[0.0, 2.69, 6.99], [2.19, 5.39, 6.85], [0.0, 21.55, 8.4], [2.2, 1.35, 9.17], [2.2, 4.04, 9.17], [0.0, 2.69, 9.99], [0.0, 5.39, 11.51], [2.19, 2.69, 11.5], [0.0, 2.69, 13.05], [2.2, 4.04, 13.82], [2.2, 1.35, 13.82], [0.0, 5.39, 14.59], [4.39, 2.71, 16.15], [2.2, 5.22, 16.12], [0.0, 0.11, 17.79], [2.2, 1.21, 18.94], [2.19, 3.88, 18.45], [0.01, 0.49, 20.54], [0.0, 8.08, 6.99], [2.19, 10.77, 6.85], [0.0, 5.39, 8.4], [2.2, 6.73, 9.17], [2.2, 9.42, 9.17], [0.0, 8.08, 9.99], [0.0, 10.78, 11.51], [2.19, 8.08, 11.5], [0.0, 8.08, 13.05], [2.2, 9.43, 13.82], [2.2, 6.73, 13.82], [0.0, 10.78, 14.6], [4.39, 8.08, 16.08], [2.19, 10.73, 16.19], [4.39, 5.31, 17.9], [2.19, 6.8, 18.13], [2.19, 9.39, 18.68], [4.39, 7.84, 19.22], [0.0, 13.47, 6.99], [2.19, 16.16, 6.85], [0.0, 10.77, 8.4], [2.2, 12.12, 9.17], [2.2, 14.81, 9.17], [0.0, 13.47, 9.99], [0.0, 16.16, 11.51], [2.19, 13.47, 11.5], [0.0, 13.47, 13.05], [2.2, 14.82, 13.82], [2.2, 12.12, 13.82], [4.39, 16.14, 14.6], [4.39, 13.46, 16.11], [2.19, 16.18, 16.19], [4.39, 10.76, 17.77], [2.19, 12.05, 18.61], [2.19, 14.85, 18.63], [4.39, 13.45, 19.22], [0.0, 18.86, 6.99], [2.19, 21.55, 6.85], [0.0, 16.16, 8.4], [2.2, 17.51, 9.17], [2.2, 20.2, 9.17], [0.0, 18.86, 9.99], [0.0, 0.0, 11.51], [2.19, 18.85, 11.5], [0.0, 18.86, 13.05], [2.2, 20.2, 13.82], [2.2, 17.51, 13.82], [0.0, 0.0, 14.65], [4.39, 18.84, 16.05], [2.2, 0.27, 16.19], [4.39, 16.16, 17.75], [2.19, 17.51, 18.68], [2.2, 20.12, 18.12], [0.0, 19.03, 19.12], [4.38, 7.41, 31.55], [2.18, 8.57, 31.55], [4.38, 9.79, 29.62], [4.38, 7.42, 27.43], [2.18, 8.58, 27.43], [4.38, 9.74, 25.26], [4.38, 7.47, 22.91], [2.18, 8.59, 23.18], [4.39, 10.23, 20.61], [2.19, 3.82, 31.55], [4.38, 4.98, 31.55], [2.19, 6.2, 29.62], [2.18, 3.82, 27.43], [4.38, 4.99, 27.43], [2.19, 6.14, 25.18], [2.18, 3.79, 22.93], [4.37, 5.01, 22.91], [2.19, 6.41, 20.77], [4.38, 0.22, 31.55], [2.18, 1.39, 31.55], [4.38, 2.61, 29.62], [4.38, 0.23, 27.43], [2.18, 1.4, 27.43], [4.38, 2.65, 25.11], [4.38, 0.21, 23.05], [2.18, 1.38, 22.32], [4.38, 3.18, 20.15], [2.19, 18.18, 31.55], [4.38, 19.35, 31.55], [2.19, 20.57, 29.62], [2.18, 18.19, 27.43], [4.38, 19.36, 27.43], [2.19, 20.67, 25.17], [2.18, 18.12, 23.36], [4.38, 19.28, 23.15], [2.2, 20.07, 20.84], [4.38, 14.59, 31.55], [2.18, 15.76, 31.55], [4.38, 16.98, 29.62], [4.38, 14.6, 27.43], [2.18, 15.77, 27.43], [4.38, 16.97, 25.31], [4.38, 14.59, 23.36], [2.18, 15.75, 23.05], [4.38, 16.55, 20.6], [2.19, 11.0, 31.55], [4.38, 12.16, 31.55], [2.19, 13.38, 29.62], [2.18, 11.01, 27.43], [4.38, 12.17, 27.43], [2.19, 13.37, 25.33], [2.18, 10.98, 23.15], [4.38, 12.16, 23.35], [2.2, 13.37, 21.1]], "relaxed_positions_A": [[0.0, 2.69, 6.99], [2.19, 5.39, 6.85], [0.0, 21.55, 8.4], [2.2, 1.35, 9.17], [2.2, 4.04, 9.17], [0.0, 2.69, 9.99], [0.0, 5.39, 11.51], [2.19, 2.69, 11.5], [0.0, 2.69, 13.05], [2.2, 4.04, 13.82], [2.2, 1.35, 13.82], [-0.0, 5.4, 14.58], [4.39, 2.73, 16.19], [2.19, 5.18, 16.16], [0.0, 0.04, 17.58], [2.2, 1.33, 18.68], [2.19, 3.97, 18.62], [0.0, 0.28, 20.18], [0.0, 8.08, 6.99], [2.19, 10.77, 6.85], [0.0, 5.39, 8.4], [2.2, 6.73, 9.17], [2.2, 9.42, 9.17], [0.0, 8.08, 9.99], [0.0, 10.78, 11.51], [2.19, 8.08, 11.5], [0.0, 8.08, 13.05], [2.2, 9.43, 13.82], [2.2, 6.73, 13.82], [-0.0, 10.78, 14.6], [4.39, 8.07, 16.09], [2.19, 10.75, 16.21], [4.39, 5.31, 17.99], [2.19, 6.78, 18.18], [2.19, 9.37, 18.66], [4.39, 7.86, 19.19], [0.0, 13.47, 6.99], [2.19, 16.16, 6.85], [0.0, 10.77, 8.4], [2.2, 12.12, 9.17], [2.2, 14.81, 9.17], [0.0, 13.47, 9.99], [0.0, 16.16, 11.51], [2.19, 13.47, 11.5], [0.0, 13.47, 13.05], [2.2, 14.82, 13.82], [2.2, 12.12, 13.82], [4.39, 16.14, 14.61], [4.39, 13.45, 16.12], [2.19, 16.17, 16.22], [4.39, 10.79, 17.78], [2.19, 12.05, 18.67], [2.19, 14.89, 18.7], [4.39, 13.46, 19.19], [0.0, 18.86, 6.99], [2.19, 21.55, 6.85], [0.0, 16.16, 8.4], [2.2, 17.51, 9.17], [2.2, 20.2, 9.17], [0.0, 18.86, 9.99], [0.0, 0.0, 11.51], [2.19, 18.85, 11.5], [0.0, 18.86, 13.05], [2.2, 20.2, 13.82], [2.2, 17.51, 13.82], [0.0, -0.0, 14.6], [4.39, 18.82, 16.06], [2.2, 0.21, 16.13], [4.39, 16.13, 17.77], [2.19, 17.55, 18.68], [2.2, 20.18, 18.2], [0.0, 19.05, 19.11], [4.39, 7.39, 31.76], [2.19, 8.56, 31.77], [4.39, 9.78, 29.83], [4.38, 7.4, 27.65], [2.19, 8.57, 27.65], [4.39, 9.74, 25.4], [4.39, 7.49, 22.94], [2.19, 8.6, 23.26], [4.39, 10.19, 20.64], [2.19, 3.8, 31.76], [4.39, 4.96, 31.77], [2.2, 6.19, 29.83], [2.19, 3.81, 27.65], [4.38, 4.97, 27.65], [2.19, 6.16, 25.33], [2.19, 3.83, 22.92], [4.38, 5.03, 23.18], [2.19, 6.32, 20.82], [4.39, 0.21, 31.76], [2.19, 1.37, 31.77], [4.39, 2.59, 29.83], [4.38, 0.22, 27.65], [2.19, 1.38, 27.65], [4.39, 2.62, 25.31], [4.39, 0.28, 22.81], [2.19, 1.42, 23.24], [4.38, 2.99, 20.37], [2.19, 18.17, 31.76], [4.39, 19.33, 31.77], [2.2, 20.55, 29.83], [2.19, 18.17, 27.65], [4.38, 19.34, 27.65], [2.19, 20.59, 25.33], [2.19, 18.12, 23.28], [4.39, 19.34, 23.37], [2.19, 20.24, 20.98], [4.39, 14.57, 31.76], [2.19, 15.74, 31.77], [4.39, 16.96, 29.83], [4.38, 14.58, 27.65], [2.19, 15.75, 27.65], [4.39, 16.96, 25.45], [4.39, 14.59, 23.3], [2.19, 15.75, 23.27], [4.39, 16.66, 20.64], [2.19, 10.98, 31.76], [4.39, 12.15, 31.77], [2.2, 13.37, 29.83], [2.19, 10.99, 27.65], [4.38, 12.16, 27.65], [2.19, 13.36, 25.47], [2.19, 11.0, 23.16], [4.39, 12.16, 23.41], [2.19, 13.4, 21.15]], "largest_force_eV_per_A": 0.049}, "notes_on_the_results": {"warnings": ["The joined cell has rearranged, moving an atom of Pd in SrPd₅ by 2.6 Å, and another search could end elsewhere."]}, "run_times": ["structure search with the learned potential PET-MAD and D3 (126 atoms): 263 s on 16 vCPUs (AMD EPYC).", "r²SCAN+rVV10 relaxation of a slab in our DFT code, 2 runs (72 to 126 atoms): 87 to 1,391 s each on 16 vCPUs (Intel Xeon).", "r²SCAN+rVV10 single point of a slab in our DFT code, 2 runs (72 to 126 atoms): 137 to 450 s each on 16 vCPUs (Intel Xeon).", "r²SCAN+rVV10 relaxation of a slab in our DFT code, 3 runs (54 to 126 atoms): 678 to 5,237 s each on 16 vCPUs (Intel Xeon).", "r²SCAN+rVV10 single point of a slab in our DFT code, 3 runs (54 to 126 atoms): 239 to 13,040 s each on 16 vCPUs (Intel Xeon)."]}